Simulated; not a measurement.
{"formula": "Na2AuSb", "space_group": "Cmcm", "property": "point defect", "of": {"defect": "Na vacancy"}, "method": {"name": "HSE06 supercell at one k-point, with the atoms held where r²SCAN+rVV10 left them after a search in PBEsol, and corrected for its size", "program": "VASP 6.6.1, with our DFT code for the band gap and the permittivities, and pydefect 0.10.1 for the correction"}, "notes": ["Charges from +1 to −1 were calculated, in a supercell of 48 atoms whose images lie 10.9 Å apart. There, at one mean-value k-point, away from Γ, VASP relaxed seven defect structures with PBEsol, and then, with r²SCAN+rVV10, the best at each charge that the defect held. A relaxation stops, often at its first step in the second functional, once it is predicted to gain under 4 meV more in the first or 8 meV in the second, and that gain is counted. One that runs out of steps may have up to 50 meV left. The size correction (after Kumagai and Oba) uses a static permittivity of 11 to 29 by axis.", "A shallow level's depth isn't the hybrid's own, since the model takes its mass and permittivity from the study in r²SCAN.", "The remaining notes are on the crystal's structure and ground state.", "Without spin–orbit coupling, a narrow gap in r²SCAN+rVV10 of a compound of Sb, Te, Hg or Tl can be too wide as well as too narrow.", "With spin–orbit coupling a gap in r²SCAN+rVV10 is usually too narrow, so it needn't be nearer the real one than the gap without."], "structure": {"cell": {"a": 9.181, "b": 7.519, "c": 5.82}, "sites": [["Na", "8g", 0.1784, 0.3365, 0.25], ["Au", "4a", 0, 0, 0], ["Sb", "4c", 0, 0.7019, 0.25]], "relaxed_in": "r²SCAN+rVV10", "starting_structure": "a measured one from the Crystallography Open Database"}, "values": {"host_band_gap_eV": 0.67, "stable_charges": [0, -1], "transition_levels": [{"charges": "0/-1", "above_valence_band_eV": 0.01, "below_conduction_band_eV": 0.65, "kind": "shallow acceptor"}]}, "ground_state": {"method": "r²SCAN+rVV10", "program": "our DFT code", "energy_above_hull_meV_per_atom": 0, "magnetic_order": "none"}, "notes_on_the_results": {"notes": ["VASP then ran HSE06 on two of the defect's structures and on the perfect cell, with the atoms held. Those are the states that were stable in r²SCAN or might become so, and the hybrid hasn't tested any other charge. The valence-band top is the perfect cell's highest level, moved by r²SCAN's step from its k-point to the true top, and the gap of 0.7 eV is HSE06's by our DFT code. These values leave out spin–orbit coupling, which narrows the ground state's gap by 0.15 eV.", "As the Fermi level rises through the gap, the defect's charge goes from 0 to −1. (0/−1) is shallow: no deeper state of its hole was found, and a hydrogen-like model with a calculated band mass of 0.41 free-electron masses binds it by roughly 0.015 eV. No positive state was found to be stable in the gap.", "Counting from the valence-band top, the study from r²SCAN+rVV10's energies, in the same gap, has (0/−1) shallow, about 0.015 eV from the valence-band top by a hydrogen-like model.", "At a charge of −1, its 4 nearest Sb (at first 3.12 to 3.35 Å away) move about 0.05 Å outwards, its 3 nearest Na (at first 3.28 to 3.45 Å away) move about 0.3 Å inwards, and its 4 nearest Au (at first 3.35 to 3.51 Å away) move about 0.05 Å outwards."], "on_the_method": {"known_error": "This sort of defect wasn't checked systematically, but donors' levels deeper than 0.1 eV were 0.3 eV from measured ones on average, and anion vacancies' 0.5 eV."}}, "run_times": {"this_property": ["Our DFT code, r²SCAN single point, 2 runs (8 atoms): 9 s (48 k-points) and 17 s (192 k-points) on 4 vCPUs (Intel Xeon).", "Our DFT code, r²SCAN single point with band energies, 2 runs (8 atoms, 120 k-points): 19 s (bands at 64 k-points) and 23 s (bands at 118 k-points) on 4 vCPUs (AMD EPYC).", "Our DFT code, HSE06 single point with band energies (8 atoms, 105 k-points, bands at 7 k-points): 1.9 min on 16 vCPUs (AMD EPYC).", "Our DFT code, r²SCAN single point with band energies (8 atoms, 108 k-points, bands at 4 k-points): 11 s on 4 vCPUs (AMD EPYC).", "Our DFT code, r²SCAN DFPT Γ-point phonons, permittivity and Born charges with their ground state (8 atoms, 192 k-points, 1,200-point k-mesh for the density and further k-points of its own for the field's response): 1.8 min on 16 vCPUs (AMD EPYC).", "pydefect, finite-size charge corrections, 10 runs: 2 to 3 s each on 4 vCPUs, summing to 24 s.", "Its runs, timed or not, include those on the perfect crystal, and the semilocal search for the defect's structures."]}}